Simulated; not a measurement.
{"formula": "LiCl", "space_group": "Fm-3m", "property": "a first look at the mean thermal expansion and, from orthorhombic up, each axis's", "method": {"name": "quasi-harmonic phonons in a learned potential, starting from the crystal as relaxed in r²SCAN", "program": "the learned potential PET-OMAD", "settings": {"potential": "PET-OMAD"}, "run_in": "PET-OMAD", "by_quantity": ["bulk modulus: PET-OMAD, Reuss's bound at 300 K, on a structure that the potential relaxed and DFT didn't", "Grüneisen parameter, linear thermal expansion: PET-OMAD, quasi-harmonic to first order, on a structure that the potential relaxed and DFT didn't, at 300 K", "heat capacity: PET-OMAD, quasi-harmonic to first order, at constant pressure, on a structure that the potential relaxed and DFT didn't, at 300 K"], "in_general": "The potential, not DFT, relaxes the crystal, whose phonons are calculated with it pulled and pushed. Grüneisen's relation gives the expansion, at the volume of 0 K. A potential's phonons can change erratically with strain. Which axis expands most is often wrong. The potential gives the forces and stresses. Our own scripts relax the crystal and take its compliance and force constants by finite differences, phonopy interpolates those, and the scripts sum over the modes.", "caveats": ["This first-order formula was chosen here over the full quasi-harmonic one because it matched measured expansions better, and this crystal may have been among those compared."]}, "structure": {"cell": {"a": 5.113}, "sites": [["Li", "4a", 0, 0, 0], ["Cl", "4b", 0.5, 0.5, 0.5]], "relaxed_in": "r²SCAN", "starting_structure": "a measured one from the Crystallography Open Database"}, "values": {"mean_linear_thermal_expansion_at_300_K_by_a_learned_potential_in_10⁻⁶/K": 44.4, "mean_linear_thermal_expansion_from_300_to_1000_K_by_a_learned_potential_in_10⁻⁶/K": null, "mean_Grüneisen_parameter_at_300_K_by_a_learned_potential": 1.82, "thermal_pressure_coefficient_at_300_K_by_a_learned_potential_in_MPa/K": 4.23, "Reuss_bulk_modulus_at_300_K_by_a_learned_potential_in_GPa": "25.8 (and 36.0 at 0 K without vibrations)", "heat_capacity_at_constant_pressure_at_300_K_by_a_learned_potential_in_J/(K·mol_of_atoms)": 24.8, "thermal_expansion_along_a_at_300_K_by_a_learned_potential_in_10⁻⁶/K": 44.4, "thermal_expansion_along_b_at_300_K_by_a_learned_potential_in_10⁻⁶/K": 44.4, "thermal_expansion_along_c_at_300_K_by_a_learned_potential_in_10⁻⁶/K": 44.4}, "notes_on_the_results": {"notes": ["Thermal expansion, quasi-harmonic to first order, in the learned potential PET-OMAD, which learned PBEsol. The potential itself relaxed the crystal, to 16.22 Å³ per atom, and every value here is for that structure, which DFT didn't relax. The phonons are on a dense mesh, with the crystal pulled and pushed a little. It leaves out electrons, spins, defects, melting and other changes of phase, and any anharmonicity beyond the modes' shift with strain.", "At 300 K the mean linear coefficient is 44.4 × 10⁻⁶/K. The mean coefficient is 26.7 at 100 K, 40.6 at 200 K and 45.9 at 400 K. By 500 K its mean length has changed by over 1.7%, beyond which this first-order theory isn't trusted. At face value, and if the crystal stays solid, it gives an average of 46.8 from 300 to 1000 K, which isn't counted as a result. The modes and the stiffness are kept as at 0 K, so a real crystal's coefficient usually rises further when hot.", "At 300 K the coefficient is the mean Grüneisen parameter, 1.82, times the heat capacity, 2.32 J/(K cm³), over three times the bulk modulus, 31.7 GPa by Reuss's bound, all at the volume that zero-point motion gives at 0 K. The first two multiply to the thermal pressure coefficient, by which the pressure rises at fixed volume: 4.23 MPa/K.", "The lower half of the modes, at 135 cm⁻¹ on average and with 91% of their kinetic energy on Cl, have a Grüneisen parameter of 1.28, and add 16.3 × 10⁻⁶/K to the mean coefficient. For the upper half (245 cm⁻¹, 91% on Li) those are 2.41 and 28.1.", "Zero-point motion changes the static crystal's volume by +1.90%, and warming to 300 K by a further +2.69%. That takes the bulk modulus from the static crystal's 36.0 GPa to 25.8. The heat capacity at 300 K is 23.1 J/(K·mol of atoms) at constant volume, and 24.8 at constant pressure."]}, "run_times": {"this_calculation": ["The learned potential PET-OMAD, relaxation (2 atoms): 10 s on 4 vCPUs (AMD EPYC).", "The learned potential PET-OMAD, relaxation, and quasi-harmonic phonons in supercells (2-atom unit cell): 23 s on 4 vCPUs (AMD EPYC).", "Together these used 2.2 vCPU-minutes."]}}